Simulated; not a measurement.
{"formula": "Ti2Pd8Zn", "space_group": "C2/m", "property": "electric field gradients and quadrupole couplings", "method": {"name": "r²SCAN", "program": "our DFT code", "known_error": "In our tests on 74 crystals, 83 quadrupole couplings of various elements lay typically 10% from the measured ones, and within 25% four times in five, though small ones can be far off."}, "notes": ["The gradients are for atoms at rest. Vzz is the tensor's principal value of largest size. A coupling is the size of eQVzz/h, for the isotope's tabulated quadrupole moment Q (Stone, IAEA, INDC(NDS)-0833, 2021). A site's number counts its element's sites in the structure's order."], "caution": "Some of these results are doubtful; see the notes after them.", "values": {"sites": {"Ti": {"Vzz_1e21_V_per_m2": -0.91, "asymmetry": 0.28, "isotope": "49Ti", "quadrupole_coupling_size_MHz": 5.44, "highest_NQR_line_MHz": 1.16}, "Pd1": {"Vzz_1e21_V_per_m2": 3.81, "asymmetry": 0.97, "isotope": "105Pd", "quadrupole_coupling_size_MHz": 60.9, "highest_NQR_line_MHz": 16.2}, "Pd2": {"Vzz_1e21_V_per_m2": 4.05, "asymmetry": 0.54, "isotope": "105Pd", "quadrupole_coupling_size_MHz": 64.7, "highest_NQR_line_MHz": 18.5}, "Pd3": {"Vzz_1e21_V_per_m2": -7.32, "asymmetry": 0.61, "isotope": "105Pd", "quadrupole_coupling_size_MHz": 117, "highest_NQR_line_MHz": 33.0}, "Pd4": {"Vzz_1e21_V_per_m2": 6.29, "asymmetry": 0.22, "isotope": "105Pd", "quadrupole_coupling_size_MHz": 100, "highest_NQR_line_MHz": 29.8}, "Zn": {"Vzz_1e21_V_per_m2": -2.61, "asymmetry": 0.16, "Vzz_axis": "at 18° to its shortest bond (to Pd)", "isotope": "67Zn", "quadrupole_coupling_size_MHz": 7.71, "highest_NQR_line_MHz": 2.3}}}, "structure": {"cell": {"a": 13.862, "b": 3.951, "c": 6.228, "beta": 105.97}, "sites": [["Ti", "4i", 0.2816, 0, 0.3357], ["Pd", "4i", 0.0994, 0, 0.4605], ["Pd", "4i", 0.1769, 0, 0.9184], ["Pd", "4i", 0.3506, 0, 0.7922], ["Pd", "4i", 0.4581, 0, 0.2665], ["Zn", "2a", 0, 0, 0]], "relaxed_in": "r²SCAN", "starting_structure": "a calculated one from the Alexandria database"}, "ground_state": {"method": "r²SCAN", "program": "our DFT code", "energy_above_hull_meV_per_atom": 90, "magnetic_order": "none"}, "notes_on_the_results": {"notes": ["The gradient at Pd1, Pd2, Pd3 and Pd4 is what is left of large parts that cancel. In our repeats of gradients over 0.3 × 10²¹ V/m² that passed our other checks, our DFT code's and VASP's sizes differed by over a quarter at 3 of 36 sites of Pd and 12 of 55 of Pt.", "At Ti, Pd1, Pd2, Pd3 and Pd4, a coarser mesh of k-points may change the gradient by up to a quarter, or by 0.04 × 10²¹ V/m² where it is small.", "Where the asymmetry is near 1, Vzz's sign and axis say little."]}, "run_times": {"this_property": ["Our DFT code, r²SCAN single point with electric field gradients, 2 runs (11 atoms): 11 s (600 k-points) and 50 s (1,250 k-points) on 16 vCPUs."]}}